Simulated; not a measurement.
{"formula": "Tl2MnSiSe4", "space_group": "I-42m", "property": "effective masses", "method": {"name": "r²SCAN+rVV10 without spin–orbit coupling or phonons, as the bare bands' conductivity masses, averaged over each edge's carriers at 300 K", "program": "The DFT code and BoltzTraP2 26.3.1", "known_error": "We have no test on magnets, whose masses depend strongly on the functional."}, "notes": ["A carrier's mass is the harmonic mean over directions.", "The distance to the next band is the least at one k-point, among the states within 0.1 eV of the edge.", "The masses are averaged over magnetic domains.", "Spin–orbit coupling on its heavy atoms can change the masses markedly.", "The moments are held in their order, which a real crystal may have lost at 300 K. Another order, even of nearly the same energy, can halve or double a heavy mass.", "The remaining notes are on the crystal's structure and ground state.", "Without a U, the gap in r²SCAN+rVV10 of a compound with moments on an open d shell can be several times too narrow.", "With spin–orbit coupling a gap in r²SCAN+rVV10 is usually too narrow, so it needn't be nearer the real one than the gap without.", "r²SCAN+rVV10 can choose the wrong magnetic order, or give one to a crystal that really has none."], "caution": "The crystal's structure or ground state is in some doubt; see the notes after the results.", "values": {"electron_mass_mₑ": 0.34, "electron_masses_by_direction_mₑ": {"in the ab plane": 0.44, "along c": 0.23}, "electron_density_of_states_mass_mₑ": 0.34, "effective_density_of_conduction_states_at_300_K_per_cm3": 5e+18, "distance_to_the_next_conduction_band_of_its_spin_eV": 1.66, "hole_mass_mₑ": 1.7, "hole_masses_by_direction_mₑ": {"in the ab plane": 1.9, "along c": 1.5}, "hole_density_of_states_mass_mₑ": 4.5, "effective_density_of_valence_states_at_300_K_per_cm3": 2.4e+20, "distance_to_the_next_valence_band_of_its_spin_eV": 0.01}, "structure": {"cell": {"a": 8.006, "c": 6.475}, "sites": [["Tl", "4c", 0, 0.5, 0], ["Mn", "2a", 0, 0, 0], ["Si", "2b", 0, 0, 0.5], ["Se", "8i", 0.1595, 0.1595, 0.281]], "relaxed_in": "r²SCAN+rVV10", "starting_structure": "a calculated one, made by putting other elements into a structure from the Materials Project or the Crystallography Open Database and relaxing it with the learned potential PET-OMat"}, "ground_state": {"method": "r²SCAN+rVV10", "program": "dft", "energy_above_hull_meV_per_atom": 0, "magnetic_order": "antiferromagnetic"}, "notes_on_the_results": {"notes": ["The magnetic cell is twice as large as the crystal's primitive cell. That folds the bands, so the next band can be the same one, brought from another wavevector.", "The remaining notes are on the crystal's structure and ground state.", "In its magnetic order, a distortion shifts atoms by up to 0.01 Å, which is averaged out in the structure that is given."]}, "run_times": {"this_property": ["r²SCAN+rVV10 single point with band energies, 6 runs (16 atoms, 108 k-points, spin-polarised): from 69 s (bands at 39 k-points) to 2.7 min (bands at 320 k-points) on 16 vCPUs, summing to 11 min.", "BoltzTraP2, band interpolation and Boltzmann transport (16 atoms, 8 bands, 746 irreducible k-points): 25 s on 4 vCPUs (AMD EPYC).", "Together these used 2.8 vCPU-hours."]}}